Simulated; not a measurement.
{"material": "amorphous Al₄₀Sn₄₀In₂₀ oxide", "nominal_atomic_percent": {"Al": 14.81, "In": 7.41, "O": 62.96, "Sn": 14.81}, "how_its_cells_were_made": "The learned potential PET-MAD-S 1.6 cooled 6 melts of about 99 atoms (starting temperature 3400 to 3900 K) at 75 to 87 K/ps, with its pressure corrected to DFT's, to 45% of their starting temperature, and then to 300 K in a few ps. VASP, in r²SCAN+rVV10 without spin, then relaxed each glass's atoms and volume at 0 K. Springs kept the hot anions from pairing. So fast a quench leaves more disorder than a real glass has, and the composition may really crystallise or unmix.", "cell": "Number 2 of 6. One cell's values scatter about the glass's.", "atoms_in_the_cell": {"Al": 14, "In": 8, "O": 63, "Sn": 15}, "structure": {"method": "A learned potential's quench, last relaxed in r²SCAN+rVV10 by our DFT code.", "cubic_cell_side_angstrom": 10.667, "positions_angstrom": {"Al": [[5.45, 7.58, 4.45], [9.89, 6.73, 6.08], [8.94, 9.48, 1.41], [0.79, 10.48, 1.96], [4.18, 5.26, 5.95], [2.72, 5.19, 0.54], [0.53, 3.02, 1.53], [5.77, 2.78, 7.41], [4.44, 6.68, 9.24], [2.26, 1.55, 4.11], [5.44, 6.22, 1.48], [6.9, 1.13, 2.13], [6.7, 4.88, 9.66], [9.74, 1.6, 3.52]], "In": [[6.72, 7.4, 7.07], [6.51, 3.38, 4.36], [1.86, 7.83, 4.21], [6.84, 1.83, 10.21], [6.29, 9.1, 0.0], [9.21, 8.08, 9.03], [2.59, 8.79, 0.15], [1.87, 7.36, 7.64]], "O": [[0.07, 8.8, 1.18], [7.61, 0.16, 6.24], [9.81, 3.17, 2.63], [6.08, 10.48, 3.25], [10.37, 6.52, 9.79], [5.94, 3.39, 9.06], [7.46, 10.55, 0.98], [4.43, 3.81, 6.97], [10.58, 8.14, 5.24], [7.78, 1.56, 3.68], [6.12, 7.07, 2.88], [10.33, 0.72, 7.67], [1.57, 0.72, 5.62], [1.79, 0.12, 0.35], [5.53, 6.35, 5.7], [3.29, 8.03, 9.05], [3.89, 5.6, 1.95], [7.86, 2.42, 1.18], [4.99, 9.26, 6.81], [1.91, 3.33, 4.62], [5.46, 0.16, 9.68], [9.85, 3.55, 7.7], [2.14, 3.84, 1.67], [4.57, 4.17, 4.4], [5.11, 7.4, 0.17], [7.37, 4.74, 3.18], [6.07, 6.19, 8.65], [1.15, 6.25, 3.0], [5.49, 1.83, 1.23], [9.7, 0.05, 4.74], [4.22, 9.78, 1.13], [0.59, 5.7, 6.66], [0.21, 8.68, 7.92], [9.87, 2.57, 5.26], [0.24, 2.43, 10.37], [1.69, 4.73, 9.63], [3.84, 0.7, 4.79], [3.33, 1.32, 2.53], [6.56, 5.12, 0.72], [9.74, 0.26, 2.09], [3.1, 2.26, 9.77], [8.95, 6.3, 1.83], [2.39, 10.62, 8.29], [1.8, 2.89, 7.57], [7.11, 3.03, 6.3], [8.71, 6.96, 7.35], [2.04, 6.86, 0.56], [3.45, 5.93, 7.62], [2.22, 8.87, 6.13], [4.92, 1.26, 7.23], [9.02, 5.87, 4.89], [7.56, 1.38, 8.37], [8.46, 8.74, 3.0], [4.09, 5.1, 10.05], [7.02, 8.27, 5.06], [4.02, 8.39, 4.02], [8.39, 4.36, 9.92], [2.87, 6.02, 4.99], [10.5, 4.62, 0.84], [7.16, 8.9, 8.53], [0.91, 1.51, 2.87], [1.98, 9.59, 2.98], [8.31, 8.36, 0.17]], "Sn": [[4.07, 10.18, 3.17], [3.23, 3.97, 8.58], [3.79, 1.09, 0.55], [2.77, 4.78, 3.41], [8.43, 4.29, 1.5], [0.3, 9.94, 6.23], [8.05, 6.78, 3.51], [8.79, 1.87, 6.85], [0.14, 6.72, 1.2], [10.34, 4.47, 9.47], [7.77, 10.08, 4.39], [3.4, 10.56, 6.57], [0.59, 3.72, 6.15], [1.25, 1.38, 8.99], [6.25, 10.51, 7.76]]}}, "density": {"method": "The volume that VASP's r²SCAN+rVV10 gave after the learned potential's quench.", "known_error": "It was 4% from the measured density (root mean square) in 45 oxide glasses and dense films.", "g_per_cm3": 5.59}, "thermal_conductivity": {"method": "Calculated by the harmonic theory of Allen and Feldman, in r²SCAN+rVV10 without spin, by our plane-wave PAW DFT code. That relaxed the cell's atoms again at its volume, to 0.003 eV/Å, and found its force constants by perturbation theory, at 500 eV and Γ. They were interpolated to 4×4×4 wavevectors, with the long-ranged forces of the Born charges. A mode's diffusivity sums its couplings to the others by the heat flux, and we gave that sum's delta function a Gaussian's standard deviation of 1.3 meV, which is four spacings of the lower half of the modes. The modes have Bose–Einstein statistics, and the structure is frozen at every temperature. Anharmonicity, the long free paths of sound waves, any electrons' heat and a film's interfaces are left out.", "known_error": "It usually reads low, and it failed its check on films. For about 55 bulk oxide glasses at room temperature, it gave a median 0.8 of the measured value, and 0.65 to 1.1 for eight in ten. About a quarter of those were measured as diffusivities, which we multiplied by our own heat capacities. For 19 oxide and nitride films the median was 0.8 too, but that range was 0.5 to 1.6, and it predicted the changes between one laboratory's films no better than assuming none. In–Zn and In–Ga–Zn oxides read 0.45 to 0.75, and no oxide of Hf or Zr could be checked. Other temperatures are nearly unchecked, and the cold values can be much lower still, as Si₃N₄'s was at 100 K.", "at_300_k_w_per_m_k": 0.831, "along_x_y_and_z_at_300_k_w_per_m_k": [0.857, 0.749, 0.887], "by_temperature_w_per_m_k": {"100 K": 0.397, "150 K": 0.561, "200 K": 0.682, "250 K": 0.769, "300 K": 0.831, "400 K": 0.909, "500 K": 0.953, "600 K": 0.979}}, "dielectric_response": {"method": "Perturbation theory in r²SCAN+rVV10 by our DFT code, on a shifted 2×2×2 mesh, with the ions' part from the harmonic modes at Γ. One soft mode can dominate that part in a cell.", "known_error": "These weren't themselves checked against measurements. In 356 oxide cells both constants were a median 2% above those of a method in VASP, whose static constant erred by about 25% against measured oxides. That one was 1.6 to 1.8 times too high for five of nine films with much La or Zr, and only 0.4 to 0.6 of the four highest measured constants, those of Nb₂O₅, SrTa₂O₆, LaLuO₃ and a bismuth borate.", "electronic_dielectric_constant": 3.81, "static_dielectric_constant": 13.2, "mean_born_charges_e": {"Al": 2.91, "In": 3.22, "O": -2.02, "Sn": 4.05}}, "run_times": ["r²SCAN+rVV10 relaxation, perturbation theory with a field and Allen–Feldman sums in our DFT code (100 atoms): 457 s on 16 vCPUs (AMD EPYC)."]}